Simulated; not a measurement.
{"formula": "La2CuAgSi2", "space_group": "P-6m2", "property": "electric field gradients and quadrupole couplings", "method": {"name": "r²SCAN", "program": "dft", "known_error": "In our tests on 74 crystals, 83 quadrupole couplings of various elements lay typically 10% from the measured ones, and within 25% four times in five, though small ones can be far off."}, "notes": ["The gradients are for atoms at rest. Vzz is the tensor's principal value of largest size. A coupling is the size of eQVzz/h, for the isotope's tabulated quadrupole moment Q (Stone, IAEA, INDC(NDS)-0833, 2021). A site's number counts its element's sites in the structure's order."], "caution": "Some of these results are doubtful; see the notes after them.", "values": {"sites": {"La": {"Vzz_1e21_V_per_m2": -2.55, "asymmetry": 0.0, "isotope": "139La", "quadrupole_coupling_size_MHz": 12.7, "highest_NQR_line_MHz": 2.72}, "Cu": {"Vzz_1e21_V_per_m2": 8.32, "asymmetry": 0.0, "Vzz_axis": "along c", "isotope": "63Cu", "quadrupole_coupling_size_MHz": 44.3, "highest_NQR_line_MHz": 22.1}, "Ag": {"Vzz_1e21_V_per_m2": 22.2, "asymmetry": 0.0}, "Si1": {"Vzz_1e21_V_per_m2": -1.0, "asymmetry": 0.0}, "Si2": {"Vzz_1e21_V_per_m2": -1.59, "asymmetry": 0.0}}}, "structure": {"cell": {"a": 4.362, "c": 8.247}, "sites": [["La", "2g", 0, 0, 0.2445], ["Cu", "1c", "1/3", "2/3", 0], ["Ag", "1f", "2/3", "1/3", 0.5], ["Si", "1d", "1/3", "2/3", 0.5], ["Si", "1e", "2/3", "1/3", 0]], "relaxed_in": "r²SCAN", "starting_structure": "a calculated one from the Open Quantum Materials Database"}, "ground_state": {"method": "r²SCAN", "program": "dft", "energy_above_hull_meV_per_atom": 26, "magnetic_order": "none"}, "notes_on_the_results": {"notes": ["By Löwdin's projections, Cu's d orbitals hold 9.70 electrons, and dxy + dx²−y² − (dxz + dyz)/2 − dz² is −0.05, with z along the axis of Vzz. These counts move charge from anions to cations, so they compare only between sites with like neighbours, and to about 0.03 electron. A positive imbalance makes Vzz more positive, but uneven p orbitals, which aren't counted, often outweigh it.", "At La, Ag, Si1 and Si2, a coarser mesh of k-points may change the gradient by up to a quarter, or by 0.04 × 10²¹ V/m² where it is small."]}, "run_times": {"this_property": ["r²SCAN single point with electric field gradients (6 atoms, 3,610 k-points): 17 s on 16 vCPUs (AMD EPYC).", "r²SCAN single point with electric field gradients (6 atoms, 1,800 k-points): 28 s on 4 vCPUs (AMD EPYC).", "r²SCAN single point (6 atoms, 864 k-points): 21 s on 4 vCPUs (AMD EPYC).", "Together these used 7.8 vCPU-minutes."]}}